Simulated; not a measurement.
{"formula": "AlPO4", "space_group": "P2_1", "property": "band gap", "method": {"name": "HSE06, without phonons or spin–orbit coupling, but for the values that name the coupling", "program": "dft"}, "notes": ["Coordinates of k are in the reciprocal axes of the conventional cell.", "The remaining notes are on the crystal's structure and ground state.", "A real form can lie above another if it is made at high pressure or temperature. DFT can also misrank two forms, as r²SCAN puts rutile above anatase, and hcp Co above bcc."], "caution": "The crystal's structure or ground state is in some doubt; see the notes after the results.", "structure": {"cell": {"a": 5.091, "b": 8.316, "c": 4.984, "beta": 119.2}, "sites": [["Al", "2a", 0.1709, 0, 0.4251], ["P", "2a", 0.1738, 0.3741, 0.247], ["O", "2a", -0.0557, 0.3855, 0.9057], ["O", "2a", 0.0805, 0.482, 0.4346], ["O", "2a", 0.1923, 0.2005, 0.3494], ["O", "2a", 0.52, 0.9296, 0.7043]], "relaxed_in": "r²SCAN", "starting_structure": "a measured one from the Crystallography Open Database"}, "values": {"band_gap_eV": 7.43, "gap_type": "indirect, but nearly direct", "valence_top_at": "zone-boundary point k = (0.5, 0, 0)", "conduction_bottom_at": "Γ", "least_direct_gap_eV": 7.44, "least_direct_gap_at": "Γ", "band_gap_with_spin_orbit_eV": 7.43}, "measured": ["Measured on AlPO4 (phase not stated): optical gap 8.1 eV."], "ground_state": {"method": "r²SCAN", "program": "dft", "energy_above_hull_meV_per_atom": 10, "band_gap_eV": 6.28, "magnetic_order": "none"}, "notes_on_the_results": {"notes": ["Spin–orbit coupling doesn't change the gap in r²SCAN on this structure, and so is taken not to change HSE06's.", "The remaining notes are on the crystal's structure and ground state.", "The crystal's relaxation moved far from the starting structure.", "The crystal lies 10 meV per atom above another structure of this formula, a measured one (COD 9010367) in space group P3_121."], "on_the_method": {"known_error": "In our tests on 19 crystals other than halides to which it gave over 6 eV, HSE06 missed the measured gap, mostly an edge of absorption, by 0.65 eV on average, and was usually too narrow."}}, "run_times": {"this_property": ["HSE06 single point with band energies (12 atoms, 32 k-points, bands at 1 k-point): 9 s on 16 vCPUs (AMD EPYC).", "r²SCAN+SOC single point with band energies (12 atoms, 48 k-points, with a search for the band edges over many further k-points): 24 s on 16 vCPUs (AMD EPYC).", "Together these used 8.8 vCPU-minutes.", "Of these, the runs added for a study of the band edges with spin–orbit coupling (methods run: r²SCAN+SOC) used 6.4 vCPU-minutes.", "A calculation may also rest on runs that weren't added for it."]}}